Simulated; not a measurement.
{"formula": "MgCdTe2", "space_group": "P3m1", "property": "refractive index and optical absorption", "method": {"name": "r²SCAN+rVV10 by independent particles, moved to HSE06's gap, without excitons, local fields, phonons or spin–orbit coupling", "program": "dft", "known_error": "In our tests on 54 crystals with direct gaps over 1.2 eV, it missed the refractive index measured below the gap by 3% on average, while Abbe numbers were about a quarter too high, and absorption near the edge was often only half the measured."}, "notes": ["If p, d or f levels of Te form a band edge, spin–orbit coupling mixes them, which can shrink the spread between polarisations.", "The onsets share the error of HSE06's gap. In our tests on 150 semiconductors to which it gave 1 to 4 eV, HSE06 missed the measured gap by 0.3 eV on average, and was up to about 1 eV too narrow in ionic ones.", "The remaining notes are on the crystal's structure and ground state.", "The gap in r²SCAN+rVV10 is typically 20 to 30% too narrow, by our tests.", "With spin–orbit coupling a gap in r²SCAN+rVV10 is usually too narrow, so it needn't be nearer the real one than the gap without."], "caution": "Some of these results are doubtful; see the notes after them.", "values": {"refractive_index_at_long_wavelengths": 2.45, "electronic_permittivity": 6.01, "refractive_index_at_589_nm": 2.7, "refractive_index_at_589_nm_by_polarisation": {"across c": 2.71, "along c": 2.68}, "birefringence_at_long_wavelengths": 0.008, "birefringence_at_589_nm": 0.031, "abbe_number": null, "onset_of_direct_absorption_at_1_per_μm_eV": 2.27, "onset_above_band_gap_eV": 0.04, "onset_of_direct_absorption_at_10_per_μm_eV": 3.28, "direct_absorption_at_589_nm_per_μm": 0, "efficiency_of_an_ideal_solar_cell_0.5_μm_thick_by_direct_absorption_percent": 16.5}, "structure": {"cell": {"a": 4.584, "c": 7.483}, "sites": [["Mg", "1a", 0, 0, 0], ["Cd", "1b", "1/3", "2/3", 0.4951], ["Te", "1a", 0, 0, 0.6266], ["Te", "1b", "1/3", "2/3", 0.1175]], "relaxed_in": "r²SCAN+rVV10", "starting_structure": "a calculated one from the Alexandria database"}, "ground_state": {"method": "r²SCAN+rVV10", "program": "dft", "energy_above_hull_meV_per_atom": 4, "magnetic_order": "none"}, "notes_on_the_results": {"notes": ["Every transition is moved up by 0.37 eV, which makes the least direct gap 2.22 eV, as in HSE06. That is also its band gap.", "The transition across r²SCAN+rVV10's least direct gap, at Γ, is allowed: its Kane energy 2|p|²/m is 8.16 eV, as a mean over polarisations (12 across c and 0.00 along c). That is summed over the 2 transitions within about 0.03 eV of the lowest. Another strong transition lies only 0.14 eV higher, and isn't counted.", "Some polarisation reaches 1 per μm at 2.25 eV, and at 2.39 eV all of them do, a spread of 0.15 eV. By axis, it is first reached at 2.25 eV across c and 2.39 eV along c.", "Up to 9 eV, the mean ε₂, smoothed, has peaks of 11 at 4.7 eV and 11 at 5.6 eV.", "The mean index rises by 0.2029 from 656 to 486 nm, for an Abbe number of 8.4, which doesn't count, since the crystal absorbs at or near those wavelengths.", "Sunlight (AM1.5G) offers 10.2 mA/cm² above the band gap of 2.22 eV, of which a film 500 nm thick on a mirror, with no reflection at its front, absorbs 9.3. With only the radiative loss of a perfect absorber with that gap, a film's efficiency would be 16.5%.", "Spin–orbit coupling, which is left out, narrows the least direct gap by 0.29 eV, and may move the onsets by as much. The absorption at 589 nm could then be much stronger."]}, "run_times": {"this_property": ["HSE06 single point with band energies (4 atoms, 75 k-points, bands at 1 k-point): 14 s on 16 vCPUs (AMD EPYC).", "r²SCAN+rVV10 single point with independent-particle optics, 2 runs (4 atoms, 144 k-points): 13 s (1 k-point for the optics, 9 empty bands) and 2.3 min (25 empty bands) on 4 vCPUs (AMD EPYC).", "Together these used 14 vCPU-minutes."]}}